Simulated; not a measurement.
{"formula": "SrCu2Ga3", "space_group": "P6/mmm", "property": "orbital make-up of the electronic states", "method": {"name": "r²SCAN, with Löwdin's projections of the states", "program": "our DFT code", "known_error": "In our tests on 61 crystals, our DFT code and VASP agreed within 0.05 eV on a centre and 1 point on a share nine times in ten, but another choice of orbitals often changes a share by 10 to 60% of itself, and typically moves a centre by 0.1 eV, or by 0.3 for an early metal's d and 0.7 for a metal's p."}, "notes": ["Our DFT code projects the states on free atoms' orbitals, made orthogonal by Löwdin's method, and our own script averages over energy, so counts and shares are approximate.", "A shell's centre is the mean energy of the middle 80% of its filled states, over all its element's atoms, and its marks are the means around their 10% and 90% points. Its count includes its share of the bonds, so a formally empty shell has one too.", "Energies are from the Fermi level, and states are counted down to −12 eV, or −17 for Ga 4s and Ga 4p. A shell may have gaps between its marks, so its centre is a mean and needn't be a level. Weight in a distant band can pull a mark far out, and the centre too.", "Densities of states are of both spins, and are converged to about 5%, except beside narrow peaks and in dips. Those at the Fermi level are averaged over about 0.1 eV, so beside a steep edge they take in its tail.", "The rest of the states lies in shells that aren't named, such as most elements' outer s, or in no orbital, as between the atoms. Most metals' empty p shells aren't projected on, so their neighbours' counts and shares take in part of that weight.", "The empty d shell of Sr is projected on for the shares, and not for the counts.", "The d shell of Sr is wide enough to take in part of the neighbours' states, so its weight at the Fermi level can be too high."], "caution": "The crystal's structure or ground state is in some doubt; see the notes after the results.", "structure": {"cell": {"a": 5.452, "c": 4.085}, "sites": [["Sr", "1a", 0, 0, 0], ["Cu", "2c", "1/3", "2/3", 0], ["Ga", "3g", 0.5, 0, 0.5]], "relaxed_in": "r²SCAN", "starting_structure": "a calculated one from the Alexandria database"}, "values": {"filled_shells": {"Cu 3d": {"electrons_per_atom": 9.7, "centre_eV": -3.38, "lower_mark_eV": -4.1, "upper_mark_eV": -2.5}, "Ga 4s": {"electrons_per_atom": 1.2, "centre_eV": -6.62, "lower_mark_eV": -9.7, "upper_mark_eV": -2.1}, "Ga 4p": {"electrons_per_atom": 2.6, "centre_eV": -3.21, "lower_mark_eV": -7.8, "upper_mark_eV": -0.6}}, "states_at_the_fermi_level_per_eV_per_atom": 0.26, "mean_states_per_eV_per_atom_in_ranges_from_the_fermi_level": {"−1.5 to 0 eV": 0.41, "−0.3 to 0 eV": 0.29, "0 to 0.3 eV": 0.25, "0 to 1.5 eV": 0.27}, "shares_at_the_fermi_level_percent": {"Ga 4p": 52, "Sr 4d": 20, "Cu 3d": 11, "Ga 4s": 10, "the rest": 7}, "states_at_the_fermi_level_per_eV_per_atom_of_its_element": {"Sr 4d": 0.31, "Cu 3d": 0.087, "Ga 4s": 0.051, "Ga 4p": 0.27}}, "ground_state": {"method": "r²SCAN", "program": "our DFT code", "energy_above_hull_meV_per_atom": 43, "magnetic_order": "none"}, "notes_on_the_results": {"notes": ["Within 1.5 eV of the Fermi level the density of states, per eV and atom and averaged over about 0.1 eV, is highest (0.61) at −1.05 eV. It stays above half of that from −2.33 to −0.28 eV, which reaches beyond those 1.5 eV. Within 1.5 eV of the Fermi level it is lowest (0.22) at +0.35 eV.", "The remaining notes are on the crystal's structure and ground state.", "Another structure of this formula, one from OQMD in space group Cmcm, lies 43 meV per atom below the crystal."]}, "run_times": {"this_property": ["Our DFT code, r²SCAN single point with density of states, 2 runs (6 atoms, 576 k-points, 3,136-point k-mesh for the density of states): 20 to 37 s each on 4 vCPUs.", "Of these, the runs added for the analysis of the shells (methods run: r²SCAN) used 80 vCPU-seconds.", "Of these, the runs added for the analysis of the Fermi level (methods run: r²SCAN) used 2.5 vCPU-minutes.", "A calculation may also rest on runs that weren't added for it."]}}